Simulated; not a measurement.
{"formula": "Pr2Te4O11", "space_group": "C2/c", "property": "relaxed structure and ground state", "method": {"name": "r²SCAN", "program": "VASP 6.6.1", "in_general": "The crystal is relaxed with density functional theory in VASP, a plane-wave PAW code, using r²SCAN, a meta-GGA functional, with spin. DFT starts from a learned potential's guess (PET-MAD or PET-OMat) where that lies near the starting structure, and from the starting structure too where the guess goes far. A few collinear magnetic orders are tried wherever a moment survives, and the relaxation keeps the starting symmetry unless such an order lowers it. All this is at 0 K, for perfectly ordered crystals, without zero-point energy, spin–orbit coupling, a Hubbard U or long-range dispersion forces. VASP gives the energies, forces and stresses, and our own optimiser moves the atoms and the cell, with the stress corrected for the finite cutoff.", "caveats": ["Holding 4f in the core leaves false steps in formation energy. Beyond La's own error against measurement, our sesquioxides in plain r²SCAN are bound too weakly by 0.4 eV for each Pr, 0.2 for Nd and 0.1 for Sm, Gd or Lu, and too strongly by 0.1 for Tb to Er and 0.25 for Tm.", "The steps are smaller in halides and alloys. The energy above competing phases mostly cancels these steps. A frozen 4f shell overstates the lanthanides' contraction. In our r²SCAN tests against measured cells, insulators' volumes were typically 2% too large with Pr or Nd and 1 to 2% too small with Dy to Tm, against 0.5% too large with Y, La or Lu.", "Pr's filled 4f level can really lie above the anions' bands, and narrow the gap greatly. Pr₂O₃'s measured optical gap is 3.9 eV (quoted by Boust et al., arXiv:2110.00400), while in our test HSE06 gave 5.3 with that shell frozen.", "Our PAW files hold the 4f electrons of Pr in the core, as those of a trivalent ion, so its 4f moments and levels are left out unless a method treats that shell by name."]}, "notes": ["Pr is calculated as trivalent, with its 4f electrons held in the core, so their moment and levels are left out."], "structure": {"cell": {"a": 12.738, "b": 5.273, "c": 16.467, "beta": 105.35}, "sites": [["Pr", "8f", 0.1178, 0.2451, 0.0375], ["Te", "8f", 0.1185, 0.2256, 0.7011], ["Te", "8f", 0.1319, 0.2199, 0.3726], ["O", "4e", 0, 0.6521, 0.25], ["O", "8f", 0.0254, 0.0955, 0.6009], ["O", "8f", 0.0738, 0.376, 0.4532], ["O", "8f", 0.1451, 0.45, 0.1714], ["O", "8f", 0.2072, 0.0393, 0.942], ["O", "8f", 0.2518, 0.4303, 0.373]], "relaxed_in": "r²SCAN", "starting_structure": "a measured one from the Crystallography Open Database", "before_relaxation": {"space_group": "C2/c", "cell": {"a": 12.688, "b": 5.236, "c": 16.292, "beta": 106.05}, "sites": [["Pr", "8f", 0.1189, 0.2442, 0.0376], ["Te", "8f", 0.1198, 0.2296, 0.703], ["Te", "8f", 0.1295, 0.2224, 0.3714], ["O", "4e", 0, 0.6458, 0.25], ["O", "8f", 0.0266, 0.0948, 0.6014], ["O", "8f", 0.0724, 0.3795, 0.4528], ["O", "8f", 0.1476, 0.4453, 0.1727], ["O", "8f", 0.2068, 0.0394, 0.9422], ["O", "8f", 0.2495, 0.4336, 0.3703]]}}, "values": {"volume_Å3_per_atom": 15.68, "density_g_per_cm3": 6.03, "formation_energy_eV_per_atom": -1.973, "band_gap_eV": 3.84, "least_direct_gap_eV": 4.02, "magnetic_order_without_4f_moments": "none"}, "measured": ["Measured at an unlisted temperature: a = 12.688 Å, b = 5.236 Å, c = 16.292 Å and β = 106.05° (Ijjaali et al., Journal of Alloys and Compounds 354, 115, 2003; COD 1531569). The relaxed volume is 2.5% larger. In the measured cell, the relaxed fractional coordinates put every atom within 0.05 Å of its measured place."], "notes_on_the_results": {"notes": ["Relaxed Pr₂Te₄O₁₁: space group C2/c, 34 atoms in the primitive cell, 15.68 Å³ per atom, 6.03 g/cm³", "Neighbours: Pr has 8 O at 2.40 to 2.63 Å [1 more O at 3.54 Å]. Te1 has 4 O (3 at 1.84 to 2.00 and 1 at 2.44 Å) [TeO₃ trigonal pyramid]. Te2 has 3 O (2 at 1.87 and 1 at 1.89 Å) [TeO₃ trigonal pyramid]. O1 has 2 Te at 2.00 Å (142° apart). O2, O3 and O5 have 1 Te at 1.87 to 1.89 Å and 2 Pr at 2.41 to 2.63 Å. O4 has 1 Te at 1.84 Å and 1 Pr at 2.40 Å. O6 has 2 Te at 1.89 and 2.44 Å and 1 Pr at 2.53 Å. The shortest Pr–Pr distance is 3.88 Å.", "Formation energy: −1.973 eV per atom, from double hcp Pr (space group P6_3/mmc), trigonal Te (space group P3_121) and O₂ molecules.", "Holding 4f in the core leaves false steps in formation energy. Beyond La's own error against measurement, our sesquioxides in plain r²SCAN are bound too weakly by 0.4 eV for each Pr, 0.2 for Nd and 0.1 for Sm, Gd or Lu, and too strongly by 0.1 for Tb to Er and 0.25 for Tm. The steps are smaller in halides and alloys. The energy above competing phases mostly cancels these steps. A frozen 4f shell overstates the lanthanides' contraction. In our r²SCAN tests against measured cells, insulators' volumes were typically 2% too large with Pr or Nd and 1 to 2% too small with Dy to Tm, against 0.5% too large with Y, La or Lu. Pr's filled 4f level can really lie above the anions' bands, and narrow the gap greatly. Pr₂O₃'s measured optical gap is 3.9 eV (quoted by Boust et al., arXiv:2110.00400), while in our test HSE06 gave 5.3 with that shell frozen.", "Magnetism: no moments survive from a start with parallel spins. Pr's 4f moment is left out, since its 4f electrons are held in the core.", "Band gap (r²SCAN): 3.84 eV, indirect, from Γ to a point near k = (0, 0.57, 0). The least direct gap is 4.02 eV, at a point near k = (1, 0.33, 0). Here k is in the reciprocal axes of the conventional cell."]}, "run_times": {"this_calculation": ["The learned potential PET-OMat, first guess at the structure, which DFT may not use (34 atoms): 18 s on 4 vCPUs (AMD EPYC).", "VASP, r²SCAN single point, 2 runs (34 atoms): 4.0 min (12 k-points, spin-polarised, light settings) and 9.9 min (48 k-points) on 16 vCPUs (AMD EPYC).", "The learned potential PET-OMat, finite-difference Hessian to precondition DFT's relaxation (34 atoms): 21 s on 4 vCPUs (AMD EPYC).", "VASP, r²SCAN relaxation (34 atoms, 12 k-points, 8 steps): 18 min on 16 vCPUs (AMD EPYC).", "VASP, r²SCAN single point with band energies (34 atoms, 25 k-points, bands at 123 k-points): 19 min on 16 vCPUs (AMD EPYC).", "Together these used 14 vCPU-hours."]}}